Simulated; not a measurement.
{"formula": "CoMoSeO6", "space_group": "P2_12_12", "property": "altermagnetism and spin splitting", "method": {"name": "r²SCAN+U+rVV10 (U = 2.3 eV on Co and 2.7 eV on Mo)", "program": "dft", "known_error": "Its classing of a given order agreed with a second analysis for all 137 antiferromagnets in our tests, and r²SCAN overstated the largest splitting by 40% in the one metal that we set against photoemission (Yang et al., arXiv:2405.12575)."}, "notes": ["These values belong to the calculated collinear order, which may well not be the real one, and another order would have others.", "In the calculated order, spins are opposed in all of the Co–Co pairs at 3.58 Å and in none at 4.94 Å. The real crystal's pattern can be another.", "The remaining notes are on the crystal's structure and ground state.", "In our tests on oxides, the gap in r²SCAN with a U missed measured ones by 0.5 eV on average, and was about as often too wide as too narrow.", "r²SCAN+U+rVV10 can choose the wrong magnetic order, or give one to a crystal that really has none."], "caution": "Some of these results are doubtful; see the notes after them.", "structure": {"cell": {"a": 4.942, "b": 5.094, "c": 8.712}, "sites": [["Co", "2a", 0, 0, 0.0267], ["Mo", "2b", 0, 0.5, 0.6807], ["Se", "2b", 0, 0.5, 0.2333], ["O", "4c", 0.1692, 0.2853, 0.5661], ["O", "4c", 0.2075, 0.6721, 0.1095], ["O", "4c", 0.2469, 0.1921, 0.2047]], "relaxed_in": "r²SCAN+U+rVV10 (U = 2.3 eV on Co and 2.7 eV on Mo)", "starting_structure": "a calculated one from the Open Quantum Materials Database"}, "values": {"is_altermagnet": true, "largest_spin_moment_within_a_sphere_μB": 2.61, "wave_type": "d", "mean_splitting_in_the_top_1_eV_of_filled_states_eV": 0.024, "mean_splitting_in_the_bottom_1_eV_of_empty_states_eV": 0.034, "largest_splitting_in_those_filled_states_eV": 0.147, "is_clearly_below_other_sorts_of_order": false, "best_other_order_less_best_altermagnet_meV_per_magnetic_atom": 0.0}, "ground_state": {"method": "r²SCAN+U+rVV10", "program": "dft", "energy_above_hull_meV_per_atom": 45, "magnetic_order": "antiferromagnetic"}, "notes_on_the_results": {"notes": ["It is an altermagnet, of d-wave type. No translation or inversion takes one spin's atoms to the other's, but a twofold screw rotation does. So the two spins' bands are split, with a sign that changes across two surfaces through Γ. Of the orders that were searched, the best that isn't an altermagnet lies within 0.5 meV per Co of it, which is too close to rank. That compares the best order of each sort on the structure and k-points of the search's rougher runs, and so leaves out what each gains by relaxing. The two oppose about the same shares of the near pairs of spins, so a list of orders by those shares may show them as one. An order that alternates from cell to cell is no altermagnet. For each of the 7 distinct ways to double the cell, the one that is most like this order was also run, with no atom moved from this order's own relaxed structure. The lowest of those, which alternates across the (001) planes, lies within 0.5 meV per Co of it, which is too close to rank. The energy that is given for the best other order counts the lowest of the doubled cells too.", "The splittings leave out spin–orbit coupling, and are between each band and the same band of the other spin at its k-point. A mean splitting is over a mesh of 1,009 k-points that is skewed to keep off the planes where symmetry allows no splitting. The largest splitting found in the top 1 eV of the filled states is 0.15 eV, between −1.05 and −0.91 eV from the valence top, at a point near k = (0.38, 0.41, 0.04). Bands are paired in order of energy, which understates a splitting where they cross. Here k is in the reciprocal axes of the conventional cell."]}, "run_times": {"this_property": ["r²SCAN+U+rVV10 single point with band energies, 2 runs (18 atoms, 180 k-points, bands at 252 k-points, spin-polarised): 74 to 87 s each on 16 vCPUs (AMD EPYC).", "r²SCAN+U+rVV10 single point, 8 runs (spin-polarised): from 18 s (18 atoms, 128 k-points) to 46 s (36 atoms, 4×4×4 k-mesh) on 16 vCPUs (AMD EPYC), summing to 4.6 min.", "Together these used 1.9 vCPU-hours."]}}